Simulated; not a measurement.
{"formula": "Fe2VSe4", "space_group": "Cm", "property": "band gap", "method": {"name": "HSE06, without phonons or spin–orbit coupling", "program": "dft", "known_error": "In our tests HSE06 left no gap in two magnets that are measured to have one of about 1 eV or more."}, "notes": ["The calculation keeps the crystal's symmetry, so it could miss a gap that needs orbitals or charges to order, or atoms to pair.", "The remaining notes are on the crystal's structure and ground state.", "Without a U, r²SCAN+rVV10 can turn an insulating sulfide or selenide with moments into a metal, as r²SCAN did GaV₄S₈ in our tests, though most such metals had no gap in HSE06 either.", "r²SCAN+rVV10 can give a metal moments that are too large, or that the real one lacks, and can choose the wrong order."], "caution": "Some of these results are doubtful; see the notes after them.", "values": {"band_gap_eV": 0.0}, "structure": {"cell": {"a": 13.212, "b": 3.464, "c": 7.345, "beta": 118.43}, "sites": [["Fe", "2a", 0, 0, 0], ["Fe", "2a", 0.3084, 0, 0.8977], ["V", "2a", 0.6463, 0, 0.8963], ["Se", "2a", 0.1194, 0, 0.6415], ["Se", "2a", 0.4205, 0, 0.7231], ["Se", "2a", 0.6304, 0, 0.2163], ["Se", "2a", 0.8636, 0, 0.15]], "relaxed_in": "r²SCAN+rVV10", "starting_structure": "a calculated one from the Alexandria database"}, "ground_state": {"method": "r²SCAN+rVV10", "program": "dft", "energy_above_hull_meV_per_atom": 97, "band_gap_eV": 0.0, "magnetic_order": "antiferromagnetic"}, "notes_on_the_results": {"notes": ["HSE06's state is the lower of two that were found with the d or f orbitals filled differently, by 7 meV per atom.", "The remaining notes are on the crystal's structure and ground state.", "The crystal's relaxation began in space group P1 with 7 atoms in the primitive cell, and ended within 0.03 Å of the higher symmetry of space group Cm.", "Another structure of this formula, one from the Materials Project in space group Cm too but with its atoms arranged differently, lies 55 meV per atom below the crystal.", "Another structure of this formula, one from the Materials Project in space group C2/m, lies 36 meV per atom below the crystal."]}, "run_times": {"this_property": ["HSE06 single point with band energies, 2 runs (14 atoms, 56 k-points, bands at 12 k-points, spin-polarised): 85 s to 4.1 min each on 32 vCPUs (AMD EPYC).", "PBEsol+U single point, 5 runs (14 atoms, 10 k-points, spin-polarised): 13 to 48 s each on 4 vCPUs (AMD EPYC), summing to 2.1 min.", "PBEsol+U search for the lowest filling of the orbitals (14 atoms, 10 k-points, spin-polarised, light settings): 1.9 min on 4 vCPUs (AMD EPYC).", "Together these used 3.2 vCPU-hours."]}}